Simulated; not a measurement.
{"formula": "FeAl2Br8", "space_group": "C2/m", "property": "Bader charges", "method": {"name": "r²SCAN+U+rVV10 (U = 2.5 eV on Fe), with Bader's analysis of the density", "program": "our DFT code", "known_error": "In our tests on over 100 crystals, our DFT code's and VASP's mean charges of an element differed by 0.01 e in the median, and by about 0.3 e at most, in perchlorates, where our DFT code's match a calculation with all the electrons."}, "notes": ["A Bader charge is not an oxidation state: in a salt it's usually smaller, and in an alloy it also counts how the atoms share the space.", "Our own script averages the atoms' charges, and gives any maximum of the density on a bond between two like atoms of a non-metal or metalloid to those atoms.", "The remaining notes are on the crystal's structure and ground state.", "In our tests on five chlorides and bromides, the gap in r²SCAN with a U was up to 1.5 eV too narrow.", "r²SCAN+U+rVV10 can choose the wrong magnetic order, or give one to a crystal that really has none."], "caution": "The crystal's structure or ground state is in some doubt; see the notes after the results.", "structure": {"cell": {"a": 13.231, "b": 8.028, "c": 6.249, "beta": 93.05}, "sites": [["Fe", "2a", 0, 0, 0], ["Al", "4i", 0.1751, 0, 0.6261], ["Br", "4i", 0.1704, 0, 0.2521], ["Br", "4i", 0.3404, 0, 0.7363], ["Br", "8j", 0.0849, 0.2244, 0.7593]], "relaxed_in": "r²SCAN+U+rVV10 (U = 2.5 eV on Fe)", "starting_structure": "a calculated one from the Open Quantum Materials Database"}, "values": {"mean_charges_e": {"Fe": 1.25, "Al": 2.36, "Br": -0.75}, "mean_basin_volumes_Å3": {"Fe": 12.0, "Al": 5.3, "Br": 38.3}}, "ground_state": {"method": "r²SCAN+U+rVV10", "program": "our DFT code", "energy_above_hull_meV_per_atom": 4, "magnetic_order": "antiferromagnetic"}, "notes_on_the_results": {"notes": ["The remaining notes are on the crystal's structure and ground state.", "The crystal's relaxation moved far from the starting structure."]}, "run_times": {"this_property": ["Our DFT code, r²SCAN+U+rVV10 single point with Bader charges (22 atoms, 72 k-points, spin-polarised): 69 s on 16 vCPUs (Intel Xeon)."]}}